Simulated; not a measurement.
{"formula": "InSbO3", "space_group": "R-3", "property": "Mössbauer parameters", "of": {"nucleus": "121Sb"}, "method": {"name": "r²SCAN+rVV10", "program": "our DFT code", "known_error": "In our tests its isomer shifts missed 16 measured ones by 0.5 mm/s on average, and its quadrupole couplings missed 83 measured ones of various elements, three of them Sb's, by 10% in the median."}, "notes": ["The parameters are for atoms at rest. Velocities are for the γ ray of 37.13 keV. The coupling is eQVzz, for the ground level's tabulated quadrupole moment Q of −543 mb (Stone, IAEA, INDC(NDS)-0833, 2021).", "The isomer shift is against InSb, from the density at the nucleus by a straight line that is fitted to the measured shifts of 16 sites. In our tests that line put InSb itself at +0.47 mm/s, and not at zero. How well it ranks similar crystals hasn't been tested.", "Spin–orbit coupling is left out, which can move the gradients at and beside In and Sb. In our tests it moved some heavy elements' by next to nothing, and Bi's in Bi₂Se₃ by over half.", "The remaining notes are on the crystal's structure and ground state.", "The gap in r²SCAN+rVV10 is typically 20 to 30% too narrow, by our tests."], "values": {"sites": {"Sb": {"isomer_shift_mm_per_s": -2.49, "quadrupole_coupling_mm_per_s": 14.07, "Vzz_1e21_V_per_m2": -32.1, "asymmetry": 0, "Vzz_axis": "along c"}}}, "structure": {"cell": {"a": 5.366, "c": 20.01}, "sites": [["In", "6c", 0, 0, 0.1667], ["Sb", "6c", 0, 0, 0.3951], ["O", "18f", -0.0005, 0.3254, 0.4412]], "relaxed_in": "r²SCAN+rVV10", "starting_structure": "a calculated one from the Open Quantum Materials Database"}, "ground_state": {"method": "r²SCAN+rVV10", "program": "our DFT code", "energy_above_hull_meV_per_atom": 59, "magnetic_order": "none"}, "repeats": [{"of": "a Mössbauer calculation", "report": ["Mössbauer parameters of ¹²¹Sb, by VASP in r²SCAN+rVV10, for the crystal at rest and without moments. Every atom is held where it was in our DFT code's calculation of the quadrupole splitting.", "Sb: quadrupole coupling eQVzz +14.20 mm/s, from Vzz = −32.4 along c and η = 0.", "Vzz is in 10²¹ V/m², and the coupling is for Q = −543 mb.", "Spin–orbit coupling is left out, which can move the gradients at and beside In and Sb.", "By ABINIT in r²SCAN, with every atom held where it was in our DFT code's calculation, the isomer shift of ¹²¹Sb is −2.60 mm/s at Sb. ABINIT freezes the core electrons, so it has a straight-line calibration of its own, which misses 16 measured sites by 0.62 mm/s on average.", "ABINIT's shift is for our DFT code's structure, and comes from a line of its own, fitted to nearly the same measured crystals. It leaves out the dispersion correction. The number of sites follows from the structure, which the repeat holds, so it isn't checked."]}], "notes_on_the_results": {"notes": ["By Löwdin's projections, Sb's valence shell holds 1.63 s and 1.92 p electrons, of which the p orbital along the axis of Vzz holds 0.89 electrons, and the two across it 0.51 each on average. These counts move charge from anions to cations, so they compare only between sites with like neighbours, and to about 0.03 electron. In our tests such counts followed large changes of a gradient, but not always those of about 10%. In a few test crystals an s electron was worth about −19 mm/s of shift, and a p electron +1."]}, "run_times": {"this_property": ["Our DFT code, r²SCAN+rVV10 single point with electric field gradients (10 atoms, 245 k-points): 16 s on 4 vCPUs (AMD EPYC).", "Our DFT code, r²SCAN+rVV10 single point (10 atoms, 245 k-points): 21 s on 4 vCPUs (AMD EPYC).", "Together these used 2.5 vCPU-minutes."]}}